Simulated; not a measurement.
{"formula": "Ru4O3F9", "space_group": "P1", "property": "refractive index and optical absorption", "method": {"name": "r²SCAN by independent particles, moved to HSE06's gap, without excitons, local fields, phonons or spin–orbit coupling", "program": "dft", "known_error": "We have no test on magnets, and in our tests on 54 other crystals with direct gaps over 1.2 eV, it missed the refractive index measured below the gap by 3% on average."}, "notes": ["The onsets share the error of HSE06's gap. In our one test on a magnet of a 4d or 5d metal HSE06's gap was about 2 eV wider than the measured one, and in 44 magnetic insulators of 3d metals it missed by 0.7 eV on average.", "The remaining notes are on the crystal's structure and ground state.", "r²SCAN can choose the wrong magnetic order, or give one to a crystal that really has none."], "caution": "Some of these results are doubtful; see the notes after them.", "values": {"refractive_index_at_long_wavelengths": 3.03, "electronic_permittivity": 9.17, "refractive_index_at_589_nm": 3.3, "refractive_index_at_589_nm_by_polarisation": {"at 56° from b": 3.32, "at 37° from b": 2.97, "at 21° from c": 3.7}, "birefringence_at_long_wavelengths": 1.211, "birefringence_at_589_nm": 0.732, "abbe_number": null, "onset_of_direct_absorption_at_1_per_μm_eV": 1.36, "onset_above_band_gap_eV": 0.02, "onset_of_direct_absorption_at_10_per_μm_eV": 1.57, "direct_absorption_at_589_nm_per_μm": 45, "efficiency_of_an_ideal_solar_cell_0.5_μm_thick_by_direct_absorption_percent": 32.9}, "structure": {"cell": {"a": 4.93, "b": 5.384, "c": 16.608, "alpha": 85, "beta": 82.44, "gamma": 62.34}, "sites": [["Ru", "1a", 0, 0, 0], ["Ru", "1a", 0.0874, 0.1104, 0.6209], ["Ru", "1a", 0.2337, 0.2479, 0.2539], ["Ru", "1a", 0.3261, 0.3604, 0.8781], ["Ru", "1a", 0.4703, 0.5125, 0.5101], ["Ru", "1a", 0.6412, 0.6067, 0.1315], ["Ru", "1a", 0.7375, 0.7243, 0.7562], ["Ru", "1a", 0.8259, 0.8917, 0.3761], ["O", "1a", 0.1529, 0.8071, 0.5637], ["O", "1a", 0.1897, 0.2117, 0.9687], ["O", "1a", 0.4494, 0.0946, 0.3451], ["O", "1a", 0.6999, 0.3201, 0.5929], ["O", "1a", 0.9478, 0.5966, 0.8431], ["O", "1a", 1.0173, 0.4009, 0.1625], ["F", "1a", 0.0165, 1.0072, 0.2764], ["F", "1a", 0.0682, 0.4244, 0.6867], ["F", "1a", 0.2041, 0.846, 0.1014], ["F", "1a", 0.2488, 0.2731, 0.5261], ["F", "1a", 0.2635, 0.659, 0.4062], ["F", "1a", 0.3261, 0.6656, 0.941], ["F", "1a", 0.3735, 0.0385, 0.8145], ["F", "1a", 0.4492, 0.4898, 0.2308], ["F", "1a", 0.5194, 0.4902, 0.7775], ["F", "1a", 0.5215, 0.8827, 0.6545], ["F", "1a", 0.585, 0.9435, 0.1872], ["F", "1a", 0.6531, 0.3046, 0.0663], ["F", "1a", 0.6933, 0.7443, 0.4811], ["F", "1a", 0.7731, 0.1255, 0.9014], ["F", "1a", 0.7781, 0.7615, 0.0292], ["F", "1a", 0.8035, 0.2059, 0.4366], ["F", "1a", 0.8841, 0.5536, 0.3204], ["F", "1a", 0.9441, 0.9699, 0.725]], "relaxed_in": "r²SCAN", "starting_structure": "a guess, made by putting other elements into another crystal's structure, and relaxing or resizing it with learned potentials"}, "ground_state": {"method": "r²SCAN", "program": "dft", "energy_above_hull_meV_per_atom": 4, "magnetic_order": "antiferromagnetic"}, "notes_on_the_results": {"notes": ["Every transition is moved up by 0.94 eV, which makes the least direct gap 1.36 eV, as in HSE06. That is also its band gap, to within 0.02 eV.", "The transition across r²SCAN's least direct gap is weak: its Kane energy 2|p|²/m is 0.02 eV, as a mean over polarisations. No transition at that point up to 3.0 eV higher has a mean Kane energy of 1 eV.", "Some polarisation reaches 1 per μm at 1.36 eV, and at 1.48 eV all of them do, a spread of 0.12 eV. The first polarisation lies at 47° from a and the last at 43° from a, 84° apart.", "Up to 8 eV, the mean ε₂, smoothed by 0.1 eV, has peaks of 14 at 2.1 eV and 13 at 2.7 eV.", "Light of 589 nm lies above the direct gap, so the index there is the real part of a complex one, which we haven't tested and which can change fast with the wavelength. The mean index doesn't rise from 656 nm to 486, where it is 4.21 and 2.98, so it has no Abbe number.", "Sunlight (AM1.5G) offers 34.8 mA/cm² above the band gap of 1.35 eV, of which a film 500 nm thick on a mirror, with no reflection at its front, absorbs 34.0. With only the radiative loss of a perfect absorber with that gap, a film's efficiency would be 32.9%. That is as uncertain as the absorption near the edge.", "The shift exceeds the gap that it corrects, so the strength of the absorption near the edge is uncertain. Where that absorption is strong, the index is uncertain too, even at long wavelengths. In a magnet one shift for all transitions is crude, and those within an ion's own shell, which colour many such crystals, are missing.", "The remaining notes are on the crystal's structure and ground state.", "Without a U, the gap in r²SCAN of a compound with moments on an open d shell can be several times too narrow.", "The ground state leaves out spin–orbit coupling, which is strong on Ru, and can change or remove the moments, and with them the order and any gap."]}, "run_times": {"this_property": ["HSE06 single point with band energies (64 atoms, 12 k-points, bands at 3 k-points, spin-polarised): 3.0 min on 32 vCPUs (AMD EPYC).", "r²SCAN single point with independent-particle optics (64 atoms, 56 k-points, 28-point k-mesh for the optics, 544 bands, k·p interpolation between the k-points, spin-polarised): 7.9 min on 16 vCPUs (AMD EPYC).", "r²SCAN single point with independent-particle optics (64 atoms, 56 k-points, 1 k-point for the optics, 152 empty bands, spin-polarised): 20 min on 16 vCPUs (AMD EPYC).", "Together these used 9.0 vCPU-hours."]}}